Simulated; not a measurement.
{"material": "P2₁/m MoTe₂(001) on Cmcm CaAg(010)", "family": "joints between two conductors", "design": {"substrate": "CaAg", "film": "MoTe2 P2_1/m", "fit": 1}, "method": "One abrupt interface between two stoichiometric slabs in vacuum, at 0 K, with the film strained to the substrate. Indices are on the axes of each space group's standard setting. Each crystal was relaxed beforehand in r²SCAN+rVV10 in VASP. The learned potential PET-MAD ranked its faces and endings, and with D3 chose the arrangement, and but for magnetic metals and some other magnets set the film's thinning and inner displacements and each slab's far face, which DFT holds as they are. r²SCAN+rVV10 in our DFT code (PAW, 480 eV, dipole correction) relaxed up to 6 Å on each side of the interface, and the same atoms of each slab alone, for up to three pairs of endings. The values are those of the pair with the highest work of separation less the cost of its two cuts, which is the potential's less what the bare slabs gain in DFT.", "check_against_measurements": {"summary": "The works were compared with published values for 30 pairs. The 6 pairs of solid elements, whose values rest on estimated surface energies, were 0.27 J/m² off (root mean square), but the 24 of a metal on a carbide, nitride or boride, mostly measured as liquid drops and then raised by 28% (the median by which the solid metals' calculated surface energies exceed their liquids' measured surface tensions), were 1.3 J/m² too high on average, and their differences hardly beat predicting none (1.15 against 1.26 J/m²). The work functions of 41 faces, nearly all of elements, were 0.31 eV off, and 0.11 eV too low on average. Works between other compounds, and the distance, are unchecked. About a fifth of the library was added after this comparison: most of its magnets, ordered alloys and semimetals, every crystal of over 24 atoms, and those with Pr, Nd or a noble gas.", "properties": {"work of separation": {"bar": "missed, with an error in a change of 1.18 J/m², against a bar of 0.45 and 1.44 for predicting no change", "least_change_taken_as_resolved": "1.45 J/m²"}, "contact potential": {"bar": "missed, with an error in a change of 0.41 eV, against a bar of 0.30 and 0.82 for predicting no change", "least_change_taken_as_resolved": "0.45 eV"}}}, "warnings": ["Nothing tests how far the two crystals would react in time, or whether this interface could be grown. Other faces, endings or oxygen contents can give very different values."], "caution": "Some of these results are doubtful; see the notes after them.", "substrate": {"formula": "CaAg", "space_group": "Cmcm", "lattice_lengths_A": [3.979, 11.276, 4.695], "face": "(010)", "cells_in_the_ending": 1, "outer_planes_before_relaxing": "Ca, Ag at 0.8 Å, Ag at 2.4 Å", "on_the_relaxed_bare_face": "each element's outermost atom lies at a depth of 0.0 Å for Ca and 0.8 Å for Ag", "bare_work_function_eV": 2.78}, "film": {"formula": "MoTe2", "space_group": "P2_1/m", "lattice_lengths_A": [6.331, 3.497, 14.167], "face": "(001)", "cells_in_the_ending": 1, "outer_planes_before_relaxing": "Te, Te at 0.6 Å, Mo₂ at 2.1 Å", "on_the_relaxed_bare_face": "each element's outermost atom lies at a depth of 0.0 Å for Te and 2.0 Å for Mo", "note": "The lattice lengths are the unstrained crystal's, and the bare levels the strained film's.", "bare_work_function_eV": 4.64}, "fit": "6 cells of MoTe₂(001) on 7 of CaAg(010), with [1-20] along [201], in 130.8 Å² and 156 atoms; the film is strained by +1.4% and −2.9% in the plane and +1.6% along its normal", "values": {"work_of_separation_J_per_m2": 1.14, "shortest_distance_across_A": 3.0, "contact_potential_eV": 1.86}, "standard_errors": {"contact_potential_eV": 0.01}, "definitions": {"work_of_separation_J_per_m2": "The energy to part the interface into two relaxed slabs, with the film still strained.", "shortest_distance_across_A": "The shortest distance between an atom of the substrate and one of the film.", "contact_potential_eV": "The film's work function less the substrate's, on the bare faces that join.", "standard_errors": "Rough allowances for tied endings, a field in a slab, charge in r²SCAN's bands or a semimetal's gap on the k-mesh. They aren't statistical, and leave out the method's own error."}, "search": ["the learned potential PET-MAD, with D3's dispersion, relaxed 32 placings of 2 pairs of endings, and has a work of separation of 1.27 J/m² for this one", "CaAg ends, before relaxing and in one cell of its face, in Ca, Ag at 0.8 Å, Ag at 2.4 Å", "MoTe₂ ends, before relaxing and in one cell of its face, in Te, Te at 0.6 Å, Mo₂ at 2.1 Å"], "other_endings": ["in the same DFT with MoTe₂ ending in another arrangement of the same planes, which ranks 0.01 J/m² behind: contact potential +1.88 eV and work of separation 1.13 J/m², with a bare work function of 4.65 eV for MoTe₂ and Te–Ca nearest across (its joined cell's furthest atom, of Te, moved 0.44 Å)", "another pair of endings ties with the first, in this ranking or in the potential's alone, so its values could have come first"], "bonding": "shortest distance across 3.00 Å (Te–Ca, the film's atom first); contacts within 1.17 times their covalent radii and 0.7 Å of both atoms' shortest: Te–Ca 14.5 per nm² at 3.00–3.59 Å, Te–Ag 0.8 per nm² at 3.24 Å", "structure": {"cell_A": [[-7.959, 4.695, 0.0], [-3.979, -14.086, 0.0], [0.0, 0.0, 40.96]], "symbols": "Ca Ag Ag Ca Ca Ag Ag Ca Ca Ag Ag Ca Ca Ag Ag Ca Ca Ag Ag Ca Ca Ag Ag Ca Ca Ag Ag Ca Ca Ag Ag Ca Ca Ag Ag Ca Ca Ag Ag Ca Ca Ag Ag Ca Ca Ag Ag Ca Ca Ag Ag Ca Ca Ag Ag Ca Ca Ag Ag Ca Ca Ag Ag Ca Ca Ag Ag Ca Ca Ag Ag Ca Ca Ag Ag Ca Ca Ag Ag Ca Ca Ag Ag Ca Te Te Mo Mo Te Te Te Te Mo Mo Te Te Te Te Mo Mo Te Te Te Te Mo Mo Te Te Te Te Mo Mo Te Te Te Te Mo Mo Te Te Te Te Mo Mo Te Te Te Te Mo Mo Te Te Te Te Mo Mo Te Te Te Te Mo Mo Te Te Te Te Mo Mo Te Te Te Te Mo Mo Te Te", "substrate_atoms": 84, "positions_from_the_learned_potential_A": [[-3.98, -8.22, 6.58], [-5.97, -5.87, 7.35], [-5.97, -8.22, 8.97], [-3.98, -5.87, 9.73], [-5.97, -8.22, 12.14], [-3.98, -5.87, 12.91], [-7.96, -8.22, 14.56], [-5.97, -5.87, 15.34], [-3.98, -8.21, 17.66], [-5.89, -5.87, 18.43], [-6.05, -8.23, 19.95], [-8.0, -5.89, 20.67], [-3.98, -3.52, 6.58], [-5.97, -1.17, 7.35], [-5.97, -3.52, 8.97], [-3.98, -1.17, 9.73], [-5.97, -3.52, 12.14], [-3.98, -1.17, 12.91], [-7.96, -3.52, 14.56], [-5.97, -1.17, 15.34], [-3.91, -3.5, 17.73], [-5.88, -1.18, 18.61], [-5.76, -3.6, 20.11], [-7.8, -1.46, 21.1], [-3.98, 1.18, 6.58], [-9.95, -10.56, 7.35], [-5.97, 1.17, 8.97], [-7.96, -10.56, 9.73], [-5.97, 1.17, 12.14], [-7.96, -10.56, 12.91], [-7.96, 1.17, 14.56], [-5.97, 3.52, 15.34], [-3.99, 1.19, 17.83], [-6.05, 3.52, 18.6], [-5.98, 1.18, 20.2], [-8.1, 3.55, 21.15], [-7.96, -3.52, 6.58], [-1.99, -5.87, 7.35], [-9.95, -3.52, 8.97], [-7.96, -1.17, 9.73], [-9.95, -3.52, 12.14], [-7.96, -1.17, 12.91], [-3.98, -8.22, 14.56], [-1.99, -5.87, 15.34], [-7.85, -3.49, 17.7], [-1.95, -5.85, 18.53], [-9.84, -3.52, 19.92], [-4.0, -6.23, 21.01], [-7.96, 1.18, 6.58], [-1.99, -1.17, 7.35], [-1.99, -3.52, 8.97], [-7.96, 3.52, 9.73], [-1.99, -3.52, 12.14], [-7.96, 3.52, 12.91], [-3.98, -3.52, 14.56], [-1.99, -1.17, 15.34], [-7.96, 1.17, 17.85], [-2.03, -1.17, 18.64], [-2.11, -3.6, 20.21], [-3.91, -1.12, 21.23], [-3.98, -12.91, 6.58], [-5.97, -10.56, 7.35], [-5.97, -12.91, 8.97], [-3.98, -10.56, 9.73], [-1.99, 1.17, 12.14], [-3.98, -10.56, 12.91], [-3.98, 1.17, 14.56], [-5.97, -10.56, 15.34], [-4.05, -12.95, 17.73], [-5.97, -10.57, 18.5], [-5.92, -12.82, 20.18], [-8.01, -10.37, 21.06], [-7.96, -8.22, 6.58], [-9.95, -5.87, 7.35], [-9.95, -8.22, 8.97], [-7.96, -5.87, 9.73], [-9.95, -8.22, 12.14], [-7.96, -5.87, 12.91], [-3.98, -12.91, 14.56], [-9.95, -5.87, 15.34], [-8.04, -8.26, 17.69], [-10.03, -5.88, 18.4], [-10.11, -8.17, 20.1], [-3.89, -10.22, 20.97], [-6.9, -3.07, 34.38], [-4.58, -5.82, 33.81], [-5.41, -2.0, 32.43], [-6.6, -4.65, 32.23], [-7.43, -0.83, 30.87], [-5.1, -3.59, 30.27], [-5.94, 0.25, 27.31], [-6.96, -3.24, 26.78], [-7.39, -0.8, 25.31], [-5.06, -4.41, 25.18], [-5.5, -2.04, 23.75], [-6.36, -5.51, 23.16], [-8.89, -10.11, 34.38], [-2.59, 1.22, 33.81], [-7.4, -9.04, 32.43], [-4.61, 2.39, 32.23], [-9.42, -7.88, 30.87], [-7.09, -10.63, 30.27], [-7.91, -6.81, 27.23], [-8.9, -10.32, 26.73], [-9.48, -7.89, 25.33], [-6.87, -11.45, 25.11], [-7.4, -9.0, 23.83], [-4.48, 1.51, 23.2], [-10.22, -3.85, 34.38], [-7.9, -6.6, 33.81], [-8.72, -2.78, 32.43], [-9.92, -5.43, 32.23], [-2.79, -6.31, 30.87], [-8.42, -4.37, 30.27], [-9.26, -0.6, 27.26], [-10.28, -4.09, 26.66], [-2.87, -6.32, 25.3], [-8.14, -5.15, 25.14], [-8.77, -2.76, 23.81], [-9.73, -6.28, 23.23], [-8.23, 3.19, 34.38], [-5.91, 0.44, 33.81], [-10.71, -9.82, 32.43], [-7.93, 1.61, 32.23], [-4.77, -13.36, 30.87], [-6.43, 2.67, 30.27], [-11.24, -7.51, 27.29], [-8.21, 3.04, 26.81], [-4.65, -13.33, 25.3], [-6.3, 1.84, 25.17], [-10.65, -9.83, 23.79], [-7.77, 0.85, 23.15], [-5.58, -9.33, 34.38], [-11.21, -7.39, 33.81], [-4.08, -8.26, 32.43], [-5.27, -10.91, 32.23], [-6.1, -7.09, 30.87], [-3.78, -9.85, 30.27], [-4.61, -6.02, 27.31], [-5.6, -9.54, 26.74], [-6.03, -7.09, 25.31], [-3.72, -10.69, 25.08], [-4.11, -8.26, 23.69], [-5.16, -11.91, 23.1], [-3.59, -2.29, 34.38], [-9.22, -0.34, 33.81], [-2.09, -1.21, 32.43], [-3.28, -3.87, 32.23], [-4.11, -0.05, 30.87], [-1.79, -2.8, 30.27], [-2.61, 0.98, 27.19], [-3.65, -2.5, 26.73], [-4.23, -0.09, 25.29], [-1.49, -3.57, 25.23], [-2.07, -1.2, 23.87], [-3.09, -4.52, 23.33]], "relaxed_positions_A": [[-3.98, -8.22, 6.58], [-5.97, -5.87, 7.35], [-5.97, -8.22, 8.97], [-3.98, -5.87, 9.73], [-5.97, -8.22, 12.14], [-3.98, -5.87, 12.91], [-7.96, -8.22, 14.56], [-5.97, -5.87, 15.34], [-3.97, -8.2, 17.69], [-5.89, -5.86, 18.48], [-6.04, -8.21, 19.99], [-8.02, -5.89, 20.73], [-3.98, -3.52, 6.58], [-5.97, -1.17, 7.35], [-5.97, -3.52, 8.97], [-3.98, -1.17, 9.73], [-5.97, -3.52, 12.14], [-3.98, -1.17, 12.91], [-7.96, -3.52, 14.56], [-5.97, -1.17, 15.34], [-3.92, -3.48, 17.76], [-5.89, -1.16, 18.66], [-5.8, -3.59, 20.12], [-7.83, -1.43, 21.16], [-3.98, 1.18, 6.58], [-9.95, -10.56, 7.35], [-5.97, 1.17, 8.97], [-7.96, -10.56, 9.73], [-5.97, 1.17, 12.14], [-7.96, -10.56, 12.91], [-7.96, 1.17, 14.56], [-5.97, 3.52, 15.34], [-3.99, 1.19, 17.86], [-6.05, 3.51, 18.66], [-5.98, 1.17, 20.24], [-8.1, 3.55, 21.22], [-7.96, -3.52, 6.58], [-1.99, -5.87, 7.35], [-9.95, -3.52, 8.97], [-7.96, -1.17, 9.73], [-9.95, -3.52, 12.14], [-7.96, -1.17, 12.91], [-3.98, -8.22, 14.56], [-1.99, -5.87, 15.34], [-7.86, -3.48, 17.72], [-1.98, -5.85, 18.58], [-9.85, -3.52, 19.97], [-3.99, -6.2, 21.09], [-7.96, 1.18, 6.58], [-1.99, -1.17, 7.35], [-1.99, -3.52, 8.97], [-7.96, 3.52, 9.73], [-1.99, -3.52, 12.14], [-7.96, 3.52, 12.91], [-3.98, -3.52, 14.56], [-1.99, -1.17, 15.34], [-7.97, 1.17, 17.87], [-2.03, -1.17, 18.69], [-2.11, -3.59, 20.23], [-3.93, -1.1, 21.28], [-3.98, -12.91, 6.58], [-5.97, -10.56, 7.35], [-5.97, -12.91, 8.97], [-3.98, -10.56, 9.73], [-1.99, 1.17, 12.14], [-3.98, -10.56, 12.91], [-3.98, 1.17, 14.56], [-5.97, -10.56, 15.34], [-4.05, -12.97, 17.74], [-5.94, -10.57, 18.55], [-5.89, -12.82, 20.21], [-8.0, -10.37, 21.09], [-7.96, -8.22, 6.58], [-9.95, -5.87, 7.35], [-9.95, -8.22, 8.97], [-7.96, -5.87, 9.73], [-9.95, -8.22, 12.14], [-7.96, -5.87, 12.91], [-3.98, -12.91, 14.56], [-9.95, -5.87, 15.34], [-8.05, -8.26, 17.73], [-10.05, -5.88, 18.45], [-10.14, -8.18, 20.11], [-3.89, -10.23, 21.03], [-6.91, -3.0, 34.57], [-4.59, -5.75, 33.99], [-5.42, -1.93, 32.61], [-6.61, -4.58, 32.41], [-7.44, -0.77, 31.05], [-5.11, -3.52, 30.45], [-5.95, 0.22, 27.4], [-6.95, -3.23, 26.89], [-7.42, -0.81, 25.4], [-5.08, -4.44, 25.28], [-5.51, -2.06, 23.83], [-6.35, -5.53, 23.23], [-8.9, -10.04, 34.57], [-2.6, 1.29, 33.99], [-7.41, -8.97, 32.61], [-4.62, 2.46, 32.41], [-9.42, -7.81, 31.05], [-7.1, -10.56, 30.45], [-7.91, -6.79, 27.36], [-8.9, -10.32, 26.82], [-9.44, -7.89, 25.42], [-6.88, -11.46, 25.21], [-7.39, -9.04, 23.89], [-4.47, 1.52, 23.27], [-10.23, -3.78, 34.57], [-7.9, -6.54, 33.99], [-8.73, -2.71, 32.61], [-9.92, -5.36, 32.41], [-2.79, -6.24, 31.05], [-8.43, -4.3, 30.45], [-9.26, -0.58, 27.36], [-10.25, -4.1, 26.75], [-2.84, -6.33, 25.4], [-8.07, -5.11, 25.26], [-8.74, -2.76, 23.88], [-9.73, -6.23, 23.38], [-8.24, 3.26, 34.57], [-5.91, 0.51, 33.99], [-10.72, -9.75, 32.61], [-7.93, 1.68, 32.41], [-4.78, -13.29, 31.05], [-6.44, 2.74, 30.45], [-11.24, -7.53, 27.39], [-8.19, 3.06, 26.9], [-4.62, -13.33, 25.38], [-6.25, 1.84, 25.27], [-10.64, -9.83, 23.87], [-7.74, 0.88, 23.25], [-5.58, -9.26, 34.57], [-11.22, -7.32, 33.99], [-4.09, -8.19, 32.61], [-5.28, -10.84, 32.41], [-6.11, -7.03, 31.05], [-3.78, -9.78, 30.45], [-4.62, -6.06, 27.38], [-5.62, -9.53, 26.84], [-6.1, -7.11, 25.39], [-3.75, -10.7, 25.23], [-4.12, -8.27, 23.81], [-5.14, -11.87, 23.21], [-3.59, -2.22, 34.57], [-9.23, -0.28, 33.99], [-2.1, -1.15, 32.61], [-3.29, -3.8, 32.41], [-4.12, 0.02, 31.05], [-1.79, -2.74, 30.45], [-2.61, 0.93, 27.24], [-3.64, -2.53, 26.79], [-4.28, -0.15, 25.35], [-1.42, -3.53, 25.33], [-2.07, -1.19, 23.92], [-3.08, -4.52, 23.46]], "largest_force_eV_per_A": 0.048}, "notes_on_the_results": {"warnings": ["MoTe₂ has few states at its Fermi level, which its faces, strain or doping can therefore move, and it's calculated without spin–orbit coupling."]}, "run_times": ["structure search with the learned potential PET-MAD and D3 (156 atoms): 145 s on 16 vCPUs (AMD EPYC).", "r²SCAN+rVV10 relaxation of a slab in our DFT code (156 atoms): 5,360 s on 16 vCPUs (Intel Xeon).", "r²SCAN+rVV10 single point of a slab in our DFT code, 2 runs (156 atoms): 398 to 588 s each on 60 vCPUs (Intel Xeon).", "r²SCAN+rVV10 relaxation of a slab in our DFT code (84 atoms): 275 s on 16 vCPUs (Intel Xeon).", "r²SCAN+rVV10 single point of a slab in our DFT code (84 atoms): 2,454 s on 16 vCPUs (AMD EPYC).", "r²SCAN+rVV10 relaxation of a slab in our DFT code, 3 runs (72 to 156 atoms): 135 to 1,855 s each on 16 vCPUs (Intel Xeon).", "r²SCAN+rVV10 single point of a slab in our DFT code, 2 runs (72 atoms): 213 to 231 s each on 16 vCPUs (Intel Xeon)."]}